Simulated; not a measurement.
{"film": "amorphous In–Ga–Zn oxide (In:Ga:Zn = 1:3:6)", "defect": "an added water molecule", "series": "Water molecules in amorphous In–Ga–Zn oxide (In:Ga:Zn = 1:3:6), from site to site", "method": "Plane-wave PAW DFT in our DFT code, at the one k-point (¼, ¼, ¼) and at the film's own fixed lattice. r²SCAN found the structures, with the middle of a smooth cutoff at 330 eV in the searches and then at 540 eV. HSE06, DD-PBE0 and HISS are single points at those structures, at 510 eV. DD-PBE0 has 1/ε∞ = 0.288 of exact exchange, by the film's calculated ε∞, and HISS is a double range-separated hybrid. An even number of electrons was relaxed without spin, and then tested for a lower magnetic state in r²SCAN, but not in the hybrids. \"HSE06, relaxed\" is no single point, but has each structure converged again in HSE06. At each charge DFT relaxed starting structures about the site. Where a first round of those gave a form of the wanted sort, with an even number of electrons, a learned potential proposed more. The lowest form of that sort was taken, which needn't be the lowest in the cell. Where hops were searched, it then settled, step by step, into any lower minimum that it reaches with its charge kept, either over less than 0.2 eV or, if that minimum is no hop away, by a way no higher than its lowest hop. The film wasn't annealed about it. Only the neutral molecule was searched, whole or split into two hydroxyls. For those, each H in turn was also tried on every O within 6 Å of the chosen one, so they needn't be neighbours. The first starts lay within about 3.5 Å of the chosen O, and were followed wherever they relaxed to. No dispersion correction was added, which would lower a molecule's energy in the film. Its turning and rattling are treated as harmonic vibrations, which is crude in a wide void. A formation energy counts from the free molecule at rest. The edges are from a 2×2×2 mesh through Γ. Electrons that spread over more than a quarter of the atoms are the band's, and give no value. Atoms' charges and spins, lengths and harmonic wavenumbers are r²SCAN's, the last with all but the defect's own atoms held. A free energy adds the ideal gases, those atoms' modes and an O₂'s spin states, less the chosen O's three modes for each O of the film that those atoms include or replace, and no other change in the film's vibrations or edges. To see whether the glass itself had relaxed, each of r²SCAN's forms was undone and relaxed, which can miss a gain. A form one hop away wasn't, and may include one. It's the end of a hop that was recorded, and others may end lower. In, Ga and Zn count as bonded to O, F or N within 2.65, 2.35 and 2.5 Å, and to Cl within 0.35 more. Two anions are bonded within 2.1 Å, or 2.3 with Cl. A metal's count of O leaves out an added O₂. Its bond to O is broken or made if it passes that length by 0.15 Å on both sides. Coordinates are in Å from the middle of the defect's anions, or from the O that has most of a lone hole, as are a form's distances to the chosen site and to other forms. The film's change leaves out any atom that is added or taken out, with its bonds.", "film's_making": "The film is modelled by 8 cubic, periodic and stoichiometric cells of 154 atoms, with no surface and no hydrogen of their own. A learned potential cooled each from a melt, at 10 K/ps from 1,900 to 700 K, at no pressure. r²SCAN relaxed the cells to zero pressure, though a cube keeps a shear stress of about 1 GPa, and aged them: it put a vacancy (neutral, and +2) or a proton at each O, or a hydride beside each metal atom, relaxed, undid that and relaxed again, and kept any form that was over 0.04 eV lower with no O–O or metal–metal bond. A wider search can still find lower ones. A sputtered or ALD film isn't made so, and its structure may differ.", "known_errors": "At 30 sites of ten such defects in three compositions, r²SCAN's search was repeated with up to twice the starts and other random shakes. Of their 55 forms, 51 kept their energy within 0.05 eV. The other four differed by 0.3 to 0.5 eV (20 to 35% of r²SCAN's mean gap), two each way, so a search can miss a lower form. In cells four times as large, relaxed again in r²SCAN at the lower cutoff and with no new search, 55 formation energies moved by 0.13 eV, and 39 levels by 0.12 (root mean squares; both about 9% of that gap). Those of charged added O, of two holes and of two trapped electrons moved by up to 0.5. At the same structures, 16 r²SCAN levels differed in VASP by 0.04 eV, and 47 formation energies by 0.08 (root mean squares; 3 and 6% of that gap).", "lab_check": "No energy or level of this defect in an amorphous film was compared with a measurement, so those and their trends with composition are unchecked. In crystals, the enthalpies of making Zn(OH)₂, GaOOH and In(OH)₃ from their metals' oxides and water vapour were compared with measured ones, at 298 K and with r²SCAN's harmonic modes. HSE06's were 20% off (0.14 eV for each H₂O; a root mean square), within our bar of 0.2 eV, DD-PBE0's 19%, HISS's 18% and r²SCAN's 6%. HSE06's changes between metals were off by 97% of the measured changes (0.2 eV), which misses our bar of 50%, mostly as it binds GaOOH's water too weakly. The other hybrids' were about as far off, and r²SCAN's by 25%.", "cell": {"atoms": "In7 Ga21 Zn42 O84", "side_Å": 12.53, "film's_density_g/cm³": 5.44}, "site": "cell 3, site 89, an O that was chosen beside its cell's widest void", "cell's_gap_eV": {"r²SCAN": 1.51, "HSE06": 2.72, "DD-PBE0": 3.8, "HISS": 3.64, "HSE06, relaxed": 2.77}, "charges": [{"charge": "0", "starting_structures": "166", "it_is": "two hydroxyls", "its_anions": [{"atom": "O", "its_metals_(and_how_many_O_each_has)": "Zn at 1.96 Å (4 O), Zn at 2.01 Å (4 O), Zn at 2.08 Å (4 O)", "Bader_charge_e": -1.3}, {"atom": "O", "its_metals_(and_how_many_O_each_has)": "Zn at 1.96 Å (4 O), Zn at 1.97 Å (4 O)", "Bader_charge_e": -1.26}], "hydrogen": [{"nearest_O_Å": 0.966, "next_O_Å": 2.47, "between_those_O_Å": 3.4, "nearest_O's_metals": "Zn at 1.96 Å (4 O), Zn at 1.97 Å (4 O)", "other_H_Å": 4.303, "Bader_charge_e": 0.59}, {"nearest_O_Å": 1.007, "next_O_Å": 1.65, "between_those_O_Å": 2.66, "nearest_O's_metals": "Zn at 1.96 Å (4 O), Zn at 2.01 Å (4 O), Zn at 2.08 Å (4 O)", "other_H_Å": 4.303, "Bader_charge_e": 0.63}], "from_the_chosen_site_Å": 4.65, "film's_change": {"furthest_move": "Zn by 0.54 Å", "move_over_0.5_Å": "2 Zn", "bonds_broken": "1 Ga–O"}, "its_own_atoms'_wavenumbers_cm⁻¹": [3731, 2885, 1216, 1023, 791, 629, 501, 418, 404, 352, 304, 184], "formation_energy_eV": {"r²SCAN": -1.52, "HSE06": -1.25, "DD-PBE0": -1.28, "HISS": -1.35, "HSE06, relaxed": -1.25}, "to_add_for_a_free_energy_eV": {"against": "0.01 bar of H₂O", "100 °C": 0.84}, "lowest_form_of_the_other_sort": {"it_is": "a whole molecule", "its_anions": [{"atom": "O", "its_metals_(and_how_many_O_each_has)": "Zn at 2.10 Å (4 O)", "Bader_charge_e": -1.25}], "hydrogen": [{"nearest_O_Å": 0.971, "next_O_Å": 2.36, "between_those_O_Å": 3.27, "nearest_O's_metals": "Zn at 2.10 Å (4 O)", "other_H_Å": 1.575, "Bader_charge_e": 0.61}, {"nearest_O_Å": 0.992, "next_O_Å": 1.73, "between_those_O_Å": 2.71, "nearest_O's_metals": "Zn at 2.10 Å (4 O)", "other_H_Å": 1.575, "Bader_charge_e": 0.63}], "from_the_chosen_site_Å": 3.09, "film's_change": {"furthest_move": "Zn by 0.46 Å", "bonds_made": "1 Zn–O"}, "atoms_within_3.5_Å_xyz": "O 0.00 0.00 0.00; H 0.31 -0.03 0.92; H -0.15 0.96 -0.22; Zn 0.69 -1.06 -1.67; O -0.22 2.55 -0.88; O 0.08 0.12 -3.01; O 1.42 -2.58 0.70; O -0.51 1.54 2.57; Zn 0.48 1.88 -2.59; O 0.69 -1.02 3.03; O 2.58 -1.31 -1.53; Zn -2.30 1.58 1.73; O -0.28 -2.78 -1.81; O -2.95 1.70 -0.11; Zn 3.03 -1.54 0.29; Ga 0.40 -2.65 2.20", "its_own_atoms'_wavenumbers_cm⁻¹": [3662, 3183, 1635, 861, 599, 556, 291, 210, 122], "formation_energy_eV": {"r²SCAN": -0.96, "HSE06": -0.67, "DD-PBE0": -0.7, "HISS": -0.75, "HSE06, relaxed": -0.67}, "to_add_for_a_free_energy_eV": {"against": "0.01 bar of H₂O", "100 °C": 0.82}}}], "two_hydroxyls_over_the_whole_molecule_eV": {"r²SCAN": -0.56, "HSE06": -0.57, "DD-PBE0": -0.58, "HISS": -0.6, "HSE06, relaxed": -0.57}, "note_on_the_runs": "A run of rough relaxations has up to four, with the time of all and the steps of the longest.", "run_times": ["rough r²SCAN relaxations of a search, in our DFT code, 45 runs (154 to 157 atoms): 84 to 1,513 s each on 4 vCPUs (AMD EPYC, Intel Xeon).", "relaxations with a learned potential, and not DFT (157 atoms): 6 s on one shared H100.", "r²SCAN relaxation and single point, in our DFT code, 2 runs (157 atoms): 258 to 367 s each on 8 vCPUs (AMD EPYC 9755).", "single points in HSE06, DD-PBE0, HISS, with the search for lower states, in our DFT code, 2 runs (157 atoms): 40 to 49 s each on one H100.", "HSE06 relaxation and single point, in our DFT code, 2 runs (157 atoms): 27 to 31 s each on one H100.", "r²SCAN force constants by finite differences, in our DFT code, 3 runs (154 to 157 atoms): 262 to 1,372 s each on 8 vCPUs (AMD EPYC 9755).", "the molecule H₂O in each method, with its modes, in our DFT code (3 atoms): 207 s on 8 vCPUs (AMD EPYC 9755).", "rough r²SCAN relaxations of a search, in our DFT code (154 atoms): 47 s on 8 vCPUs (AMD EPYC).", "r²SCAN relaxation and single point, in our DFT code (154 atoms): 11 s on one H200.", "single points in HSE06, DD-PBE0, HISS, with the search for lower states, in our DFT code (154 atoms): 47 s on one H200.", "HSE06 relaxation and single point, in our DFT code (154 atoms): 19 s on one H200.", "single points in r²SCAN, HSE06, DD-PBE0, HISS, with the search for lower states, in our DFT code (154 atoms): 92 s on one H200.", "single points in HSE06, with the search for lower states, in our DFT code (154 atoms): 34 s on one H200."]}